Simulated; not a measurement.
{"formula": "Na8Ti5O14", "space_group": "P-1", "property": "orbital make-up of the electronic states", "method": {"name": "r²SCAN, with Löwdin's projections of the states", "program": "our DFT code", "known_error": "In our tests on 61 crystals, our DFT code and VASP agreed within 0.05 eV on a centre and 1 point on a share nine times in ten, but another choice of orbitals often changes a share by 10 to 60% of itself, and typically moves a centre by 0.1 eV, or by 0.3 for an early metal's d and 0.7 for a metal's p."}, "notes": ["Our DFT code projects the states on free atoms' orbitals, made orthogonal by Löwdin's method, and our own script averages over energy, so counts and shares are approximate.", "A shell's centre is the mean energy of the middle 80% of its filled states, over all its element's atoms, and its marks are the means around their 10% and 90% points. Its count includes its share of the bonds, so a formally empty shell has one too.", "What a shell has below the lowest energy that is counted, as in the 2s bands of N, O and F, is left out, so its count can be short.", "Energies are from the valence-band top, and states are counted down to −12 eV. A shell may have gaps between its marks, so its centre is a mean and needn't be a level. Weight in a distant band can pull a mark far out, and the centre too.", "The shares of the highest filled and the lowest empty state are means over any states that are degenerate with them. Those within 0.3 eV can differ, since a flatter band nearby can outweigh that state.", "The rest of the states lies in shells that aren't named, such as most elements' outer s, or in no orbital, as between the atoms. Most metals' empty p shells aren't projected on, so their neighbours' counts and shares take in part of that weight.", "The remaining notes are on the crystal's structure and ground state.", "In a wide-gap oxide of Ti, V, Nb, Ta, Mo or W, the gap in r²SCAN is typically 0 to 15% below the measured edge of absorption, by our tests."], "values": {"filled_shells": {"Ti 3d": {"electrons_per_atom": 2.0, "centre_eV": -2.44, "lower_mark_eV": -3.7, "upper_mark_eV": -0.9}, "O 2p": {"electrons_per_atom": 5.0, "centre_eV": -1.66, "lower_mark_eV": -3.3, "upper_mark_eV": -0.4}}, "shares_within_0.3_eV_of_the_valence_band_top_percent": {"O 2p": 97, "Ti 3d": 1, "the rest": 2}, "shares_within_0.3_eV_of_the_conduction_band_bottom_percent": {"Ti 3d": 84, "O 2p": 14, "the rest": 2}, "shares_of_the_highest_filled_state_percent": {"O 2p": 98, "Ti 3d": 1, "the rest": 1}, "shares_of_the_lowest_empty_state_percent": {"Ti 3d": 88, "O 2p": 11, "the rest": 1}}, "structure": {"cell": {"a": 8.335, "b": 8.52, "c": 10.51, "alpha": 104.15, "beta": 102.15, "gamma": 112.53}, "sites": [["Na", "1a", 0, 0, 0], ["Na", "1h", 0.5, 0.5, 0.5], ["Na", "2i", 0.0524, 0.8229, 0.4857], ["Na", "2i", 0.0653, 0.6283, 0.9351], ["Na", "2i", 0.125, 0.4872, 0.3903], ["Na", "2i", 0.1913, 0.1228, 0.3307], ["Na", "2i", 0.209, 0.918, 0.795], ["Na", "2i", 0.3163, 0.8335, 0.3231], ["Na", "2i", 0.3873, 0.0221, 0.1159], ["Ti", "2i", 0.1216, 0.2744, 0.8452], ["Ti", "2i", 0.2838, 0.5741, 0.7092], ["Ti", "2i", 0.3117, 0.387, 0.1742], ["Ti", "2i", 0.3534, 0.2226, 0.6497], ["Ti", "2i", 0.4651, 0.6776, 0.0309], ["O", "2i", 0.0616, 0.41, 0.7424], ["O", "2i", 0.0936, 0.2585, 0.1888], ["O", "2i", 0.0967, 0.8539, 0.1423], ["O", "2i", 0.1235, 0.1021, 0.6901], ["O", "2i", 0.1783, 0.6724, 0.6155], ["O", "2i", 0.228, 0.4906, 0.0304], ["O", "2i", 0.2527, 0.3606, 0.5631], ["O", "2i", 0.286, 0.206, 0.9841], ["O", "2i", 0.3191, 0.0491, 0.5039], ["O", "2i", 0.3529, 0.7595, 0.9085], ["O", "2i", 0.3938, 0.6022, 0.3256], ["O", "2i", 0.4179, 0.4524, 0.8555], ["O", "2i", 0.4566, 0.3, 0.273], ["O", "2i", 0.4805, 0.1521, 0.8022]], "relaxed_in": "r²SCAN", "starting_structure": "a calculated one from the Materials Project"}, "ground_state": {"method": "r²SCAN", "program": "our DFT code", "energy_above_hull_meV_per_atom": 0, "magnetic_order": "none"}, "run_times": {"this_property": ["Our DFT code, r²SCAN single point with density of states (54 atoms, 48 k-points, 384-point k-mesh for the density of states): 9.6 min on 16 vCPUs (AMD EPYC)."]}}